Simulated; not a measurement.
{"formula": "Ca2Au3In4Ge2", "space_group": "Cmmm", "property": "orbital make-up of the electronic states", "method": {"name": "r²SCAN, with Löwdin's projections of the states", "program": "our DFT code", "known_error": "In our tests on 61 crystals, our DFT code and VASP agreed within 0.05 eV on a centre and 1 point on a share nine times in ten, but another choice of orbitals often changes a share by 10 to 60% of itself, and typically moves a centre by 0.1 eV, or by 0.3 for an early metal's d and 0.7 for a metal's p."}, "notes": ["Our DFT code projects the states on free atoms' orbitals, made orthogonal by Löwdin's method, and our own script averages over energy, so counts and shares are approximate.", "A shell's centre is the mean energy of the middle 80% of its filled states, over all its element's atoms, and its marks are the means around their 10% and 90% points. Its count includes its share of the bonds, so a formally empty shell has one too.", "Energies are from the Fermi level, and states are counted down to −12 eV, or −17 for In 5s, In 5p, Ge 4s and Ge 4p. A shell may have gaps between its marks, so its centre is a mean and needn't be a level. Weight in a distant band can pull a mark far out, and the centre too.", "Densities of states are of both spins, and are converged to about 5%, except beside narrow peaks and in dips. Those at the Fermi level are averaged over about 0.1 eV, so beside a steep edge they take in its tail.", "The rest of the states lies in shells that aren't named, such as most elements' outer s, or in no orbital, as between the atoms. Most metals' empty p shells aren't projected on, so their neighbours' counts and shares take in part of that weight.", "The empty d shell of Ca is projected on for the shares, and not for the counts.", "The d shell of Ca is wide enough to take in part of the neighbours' states, so its weight at the Fermi level can be too high.", "These states are calculated without spin–orbit coupling, which would split Au 5d and In 5p."], "structure": {"cell": {"a": 4.469, "b": 25.836, "c": 4.466}, "sites": [["Ca", "4i", 0, 0.1805, 0], ["Au", "2a", 0, 0, 0], ["Au", "4j", 0, 0.368, 0.5], ["In", "4i", 0, 0.434, 0], ["In", "4j", 0, 0.0668, 0.5], ["Ge", "4j", 0, 0.2724, 0.5]], "relaxed_in": "r²SCAN", "starting_structure": "a calculated one, made by putting other elements into a structure from the Materials Project or the Crystallography Open Database and relaxing it with the learned potential PET-OMat"}, "values": {"filled_shells": {"Au 5d": {"electrons_per_atom": 9.6, "centre_eV": -5.27, "lower_mark_eV": -6.2, "upper_mark_eV": -4.2}, "In 5s": {"electrons_per_atom": 1.2, "centre_eV": -5.74, "lower_mark_eV": -9.0, "upper_mark_eV": -1.4}, "In 5p": {"electrons_per_atom": 2.2, "centre_eV": -3.48, "lower_mark_eV": -7.7, "upper_mark_eV": -0.6}, "Ge 4s": {"electrons_per_atom": 1.5, "centre_eV": -8.7, "lower_mark_eV": -11.1, "upper_mark_eV": -2.7}, "Ge 4p": {"electrons_per_atom": 3.3, "centre_eV": -3.0, "lower_mark_eV": -7.2, "upper_mark_eV": -0.7}}, "states_at_the_fermi_level_per_eV_per_atom": 0.36, "mean_states_per_eV_per_atom_in_ranges_from_the_fermi_level": {"−1.5 to 0 eV": 0.4, "−0.3 to 0 eV": 0.33, "0 to 0.3 eV": 0.35, "0 to 1.5 eV": 0.29}, "shares_at_the_fermi_level_percent": {"In 5p": 37, "Ge 4p": 21, "Ca 3d": 16, "In 5s": 6, "Au 5d": 5, "Ge 4s": 3, "the rest": 12}, "states_at_the_fermi_level_per_eV_per_atom_of_its_element": {"Ca 3d": 0.32, "Au 5d": 0.07, "In 5s": 0.055, "In 5p": 0.37, "Ge 4s": 0.062, "Ge 4p": 0.41}}, "ground_state": {"method": "r²SCAN", "program": "our DFT code", "energy_above_hull_meV_per_atom": 28, "magnetic_order": "none"}, "notes_on_the_results": {"notes": ["Within 1.5 eV of the Fermi level the density of states, per eV and atom and averaged over about 0.1 eV, is highest (0.50) at −0.90 eV. Within 1.5 eV of the Fermi level it is lowest (0.23) at +1.05 eV."]}, "run_times": {"this_property": ["Our DFT code, r²SCAN single point with density of states, 2 runs (11 atoms, 8×8×8 k-mesh, 15×15×15 k-mesh for the density of states): 66 to 74 s each on 16 vCPUs (AMD EPYC).", "Of these, the runs added for the analysis of the shells (methods run: r²SCAN) used 18 vCPU-minutes.", "Of these, the runs added for the analysis of the Fermi level (methods run: r²SCAN) used 20 vCPU-minutes.", "A calculation may also rest on runs that weren't added for it."]}}